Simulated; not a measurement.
{"formula": "Cu6Zn8Ga", "space_group": "R-3", "property": "orbital make-up of the electronic states", "method": {"name": "r²SCAN, with Löwdin's projections of the states", "program": "our DFT code", "known_error": "In our tests on 61 crystals, our DFT code and VASP agreed within 0.05 eV on a centre and 1 point on a share nine times in ten, but another choice of orbitals often changes a share by 10 to 60% of itself, and typically moves a centre by 0.1 eV, or by 0.3 for an early metal's d and 0.7 for a metal's p."}, "notes": ["Our DFT code projects the states on free atoms' orbitals, made orthogonal by Löwdin's method, and our own script averages over energy, so counts and shares are approximate.", "A shell's centre is the mean energy of the middle 80% of its filled states, over all its element's atoms, and its marks are the means around their 10% and 90% points. Its count includes its share of the bonds, so a formally empty shell has one too.", "In our tests against measurement (in arXiv:1505.05245 and arXiv:2007.11150), r²SCAN put the d states of Zn and Cd 1.6 to 3.2 eV too high.", "Energies are from the Fermi level, and states are counted down to −12 eV, or −17 for Zn 3d, Ga 4s and Ga 4p. A shell may have gaps between its marks, so its centre is a mean and needn't be a level. Weight in a distant band can pull a mark far out, and the centre too.", "Densities of states are of both spins, and are converged to about 5%, except beside narrow peaks and in dips. Those at the Fermi level are averaged over about 0.1 eV, so beside a steep edge they take in its tail."], "caution": "Some of these results are doubtful; see the notes after them.", "values": {"filled_shells": {"Cu 3d": {"electrons_per_atom": 9.8, "centre_eV": -3.45, "lower_mark_eV": -4.6, "upper_mark_eV": -2.7}, "Zn 3d": {"electrons_per_atom": 10.0, "centre_eV": -7.36, "lower_mark_eV": -7.8, "upper_mark_eV": -6.8}, "Ga 4s": {"electrons_per_atom": 1.5, "centre_eV": -6.7, "lower_mark_eV": -9.7, "upper_mark_eV": -1.5}, "Ga 4p": {"electrons_per_atom": 3.1, "centre_eV": -3.68, "lower_mark_eV": -7.7, "upper_mark_eV": -0.5}}, "states_at_the_fermi_level_per_eV_per_atom": 0.32, "mean_states_per_eV_per_atom_in_ranges_from_the_fermi_level": {"−1.5 to 0 eV": 0.34, "−0.3 to 0 eV": 0.34, "0 to 0.3 eV": 0.28, "0 to 1.5 eV": 0.21}, "shares_at_the_fermi_level_percent": {"Ga 4p": 11, "Cu 3d": 9, "Ga 4s": 1, "Zn 3d": 1, "the rest": 77}, "states_at_the_fermi_level_per_eV_per_atom_of_its_element": {"Cu 3d": 0.073, "Zn 3d": 0.008, "Ga 4s": 0.065, "Ga 4p": 0.52}}, "structure": {"cell": {"a": 7.038, "c": 14.88}, "sites": [["Cu", "18f", -0.0015, 0.3321, 0.9546], ["Zn", "6c", 0, 0, 0.3306], ["Zn", "18f", 0.0011, 0.6621, 0.8777], ["Ga", "3a", 0, 0, 0]], "relaxed_in": "r²SCAN", "starting_structure": "a calculated one from the Alexandria database"}, "ground_state": {"method": "r²SCAN", "program": "our DFT code", "energy_above_hull_meV_per_atom": 70, "magnetic_order": "none"}, "notes_on_the_results": {"notes": ["Within 1.5 eV of the Fermi level the density of states, per eV and atom and averaged over about 0.1 eV, is highest (0.36) at −1.30 eV. Within 1.5 eV of the Fermi level it is lowest (0.15) at the upper end of that range.", "The rest of the states lies in shells that aren't named, such as most elements' outer s, or in no orbital, as between the atoms. At the Fermi level it is so large that the named shells are a poor description. Most metals' empty p shells aren't projected on, so their neighbours' counts and shares take in part of that weight."]}, "run_times": {"this_property": ["Our DFT code, r²SCAN single point with density of states (15 atoms, 7×7×7 k-mesh, 12×12×12 k-mesh for the density of states): 41 s on 16 vCPUs (AMD EPYC)."]}}